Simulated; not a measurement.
{"formula": "C5H6O6U", "space_group": "P2_1/c", "property": "surface energy and band edges", "of": {"face": "(1 0 -1)", "termination": "half a plane of O, with H (out of HCO2) at 0.68 Å, O (out of UH2C3O2) at 1.02 Å, half a plane of H at 1.36 Å, UH2C3O (out of UH2C3O2) at 1.62 Å, CO at 1.85 Å, CO2 (out of HCO2) at 2.03 Å, H at 2.35 Å, half a plane of O at 2.70 Å and H at 2.97 Å beneath it as cut"}, "method": {"name": "r²SCAN+rVV10 on a slab, with HSE06 for the band edges that are marked so", "program": "dft", "known_error": "In our tests on ten faces, ionisation energies were on average 0.4 eV off in HSE06 and 0.8 in r²SCAN, and up to 1.1 and 1.7 too low (MgO), and seven faces' affinities 0.3 and 0.4 eV off on average, and up to 0.9 and 1.2; the surface energy is untested."}, "notes": ["The band edges are the crystal's own, and leave out the face's states in the gap.", "Layers, chains or molecules can stay where the learned potential left them, with forces under the limit, so the outer atoms' moves are unsure.", "The cut isn't flat, but goes round some atoms.", "The cut breaks 2.9 U–O (2.34 to 2.42 Å) bonds per nm², for the two new faces together.", "The slab is bare and stoichiometric. A learned potential (PET-OMat) chose its cut and starting positions, from which r²SCAN+rVV10 relaxed it, with its middle held. A reconstruction may have been missed.", "The remaining notes are on the crystal's structure and ground state.", "Where empty 5f levels set the gap, that in r²SCAN+rVV10 can be far narrower than a hybrid functional's, and we haven't tested it against measurement.", "With spin–orbit coupling a gap in r²SCAN+rVV10 is usually too narrow, so it needn't be nearer the real one than the gap without."], "caution": "The crystal's structure or ground state is in some doubt; see the notes after the results.", "structure": {"cell": {"a": 5.912, "b": 9.172, "c": 13.87, "beta": 88.69}, "sites": [["U", "4e", 0.0822, 0.219, 0.0047], ["H", "4e", 0.1413, 0.6312, 0.7588], ["H", "4e", 0.2522, 0.1052, 0.7459], ["H", "4e", 0.2813, 0.5839, 0.2717], ["H", "4e", 0.3656, 0.0899, 0.3294], ["H", "4e", 0.3872, 0.6742, 0.6948], ["H", "4e", 0.42, 0.5869, 0.8721], ["C", "4e", 0.1834, 0.5315, 0.128], ["C", "4e", 0.2315, 0.0191, 0.1517], ["C", "4e", 0.298, 0.5832, 0.7296], ["C", "4e", 0.3128, 0.4996, 0.2175], ["C", "4e", 0.4354, 0.5162, 0.8093], ["O", "4e", 0.0671, 0.6464, 0.1225], ["O", "4e", 0.1128, 0.5293, 0.5813], ["O", "4e", 0.1678, 0.7404, 0.4241], ["O", "4e", 0.1992, 0.0591, 0.5591], ["O", "4e", 0.281, 0.1518, 0.1518], ["O", "4e", 0.3331, 0.1898, 0.9345]], "relaxed_in": "r²SCAN+rVV10", "starting_structure": "a measured one from the Crystallography Open Database", "slab": {"atoms": 216, "thickness_A": 16.2, "surface_cell": {"a": 9.17, "b": 15.2, "gamma": 90.0}}}, "values": {"surface_energy_J_per_m2": 0.39, "ionisation_energy_eV": 7.91, "electron_affinity_eV": 5.01, "ionisation_energy_hse06_eV": 8.68, "electron_affinity_hse06_eV": 4.02, "gap_at_face_eV": 1.76, "filled_surface_states_above_valence_top_eV": 1.14, "tensile_surface_stress_averaged_over_directions_N_per_m": 0.0, "outer_atoms_move_out_from_slab_middle_A": {"O": -0.09}}, "ground_state": {"method": "r²SCAN+rVV10", "program": "dft", "energy_above_hull_meV_per_atom": 128, "magnetic_order": "none"}, "notes_on_the_results": {"notes": ["The band edges in HSE06 rest on its gap for the crystal, of 4.66 eV. Spin–orbit coupling, which is left out, may narrow this gap, as it does those of UO₃'s forms by 0.4 to 1.0 eV (Wei et al., 2025). Without it, HSE06's gaps for four of those are 0.3 to 1.3 eV wider than the measured ones. A uranyl group also absorbs light from about 2.5 eV (Skrodzki et al., 2018, Sci. Rep. 8, 11629), by an excitation within the group, which a band gap leaves out.", "The values leave out spin–orbit coupling, which takes the crystal's gap from 2.90 to 2.58 eV, and can move both band edges.", "The remaining notes are on the crystal's structure and ground state.", "Its volume ends 5% smaller than in the measured structure from which it began. The calculation leaves out thermal and zero-point expansion.", "The ground state's band edges weren't searched for again with spin–orbit coupling, so its gap with that may be too wide."]}, "run_times": {"this_property": ["The learned potential PET-OMat, first guess at the structure, which DFT may not use (72 atoms): 40 s on 4 vCPUs (AMD EPYC).", "The learned potential PET-OMat, screening and relaxations of candidate slabs, 6 runs: from 14 s (at most 128 atoms) to 18 min (at most 200 atoms, 5 faces) on 16 vCPUs (AMD EPYC), summing to 47 min.", "r²SCAN+rVV10 relaxation in a fixed cell, 8 runs (cell with vacuum): from 90 s (144 atoms, 3 k-points, 13 steps) to 6.8 min (216 atoms, 4 k-points, 9 steps) on 16 vCPUs, summing to 22 min.", "r²SCAN+rVV10 single point, 15 runs: from 10 s (72 atoms, 24 k-points) to 1.8 min (144 atoms, 8 k-points, cell with vacuum) on 16 vCPUs, summing to 13 min.", "r²SCAN+rVV10 single point with band energies, 5 runs: from 21 s (72 atoms, 18 k-points, bands at 1 k-point) to 6.5 min (216 atoms, 6 k-points, bands at 14 k-points, cell with vacuum) on 16 vCPUs, summing to 17 min.", "HSE06 single point with band energies (72 atoms, 18 k-points, bands at 1 k-point): 4.4 min on 32 vCPUs (AMD EPYC).", "HSE06 single point, 3 runs (144 atoms, cell with vacuum): from 37 min (2 k-points) to 2.6 h (3 k-points) on 32 vCPUs, summing to 4.1 h.", "HSE06 single point (144 atoms, 3 k-points, cell with vacuum): 82 min on 16 vCPUs (Intel Xeon).", "Together these used 182 vCPU-hours.", "These runs were for 4 cuts of its faces together."]}}